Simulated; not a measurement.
{"what": "The passage of one Se atom through hexagonal bilayer SiO₂ with no defect.", "series": ["Non-metal atoms through hexagonal bilayer SiO₂ with no defect (the atom changes)", "Se atoms through openings in hexagonal bilayer SiO₂ (the opening changes)", "Se atoms through sheets with no defect (the sheet changes)"], "method": "Plane-wave PAW DFT in VASP 6.6.1, with Gaussian smearing of 0.01 eV, and a correction of the energy for the cell's dipole. Structures, and every value that names no other method, are from r²SCAN+rVV10 on Γ alone, at its own lattice constant. Structures, paths and vibrations are on quicker settings (450 eV, coarser grids and softer datasets), and the values under energies are single points at 500 eV. At each minimum and top the next lower total moment was tried too. So was the next higher, if the free guest and the empty sheet have that much, if moments were opposed, or if the gap for turning a spin was under 1.2 eV. Where a low-lying state had two or more unpaired electrons on separate atoms, one start with those opposed was tried as well. The values of HSE06+D3(BJ), rev-vdW-DF2, RPBE+D3(0) are single points at those structures, from r²SCAN+rVV10's lowest spin state and any of another total within 0.4 eV, and not their own minima or saddles. D3 is added by the library dftd3, with no three-body term. The periodic cell is neutral, with one guest, and the sheet free-standing, with no substrate or field. Spin is collinear, with no spin–orbit coupling. Energies are static, with no zero-point or thermal terms, except where they say so.", "search": "The learned potential PET-MAD-S 1.6 proposed the structures: it dropped the atom on up to ten spots of each face (or of one, where they're alike) and put it at 16 random places in the sheet, all within 3.2 Å of the cell's middle, and relaxed 4 ways through, of which 2 had their minima relaxed in DFT. The minima and tops given here were then relaxed in r²SCAN+rVV10, with every atom free and the cell fixed, by our own optimiser. A hop's images were roughly relaxed across it, each with a spring to its proposed place, and its saddle was then converged with no spring. A saddle's order was tested only in the guest's own vibrations. The atom was also dropped on any of the usual sites that those lacked in r²SCAN+rVV10 itself, and straight over the potential's best landing if that lay within the sheet and no other drop had reached it. The potential disfavours an unbonded atom, so DFT also followed the way straight through the widest channel. The potential's ways were then considered only if that had a barrier of over 0.3 eV, and without their hops to or from minima over its top. The path is the lowest over all those hops, which may be joined through copies by symmetry. Hops that looked far lower than the highest weren't climbed. No path was tried on which the atom stays behind in place of one of the sheet's, or carries one away, so a lower route may exist.", "lab_check": "This kind missed its only measured barrier: r²SCAN+rVV10 gives 4.2 eV for H through flat graphene, four times the 1.0 eV that one lab infers for it (Sun et al., arXiv:1912.09220), perhaps of another process. H's binding to graphene is within 3% of a value inferred from its lifetime on graphite, and Si's bond in graphene's vacancy within 4% of its imaged length. Six of seven observed sites or moments are right. The exception is H on h-BN, which is seen on B in a thin film, and here rests unbonded. Nothing is checked for the chalcogenides, or for a barrier at a defect.", "known_errors": "The search can miss a lower path or minimum. Two random cases that were searched again, harder and from another seed, gave the same within 1 meV, which is too few to say how often. The cell's size is still untested for atoms. The other functionals are at the main one's lattice constant, so part of their spread is strain. In graphene and h-BN, RPBE gains about 0.8 eV for each Å by which the sheet's bonds lengthen in all, which can be most of a low barrier, and rev-vdW-DF2 a third of that. ", "definitions": "A minimum counts if the guest has pulled none of the sheet's atoms from its place, or else only where no other was found. A landing is the lowest such one that an atom dropped from that side relaxed into, which can lie within the sheet, or any lower one on the paths at over 2.6 Å from the middle on that side, if the way from there has the same top. A barrier is the path's top over that landing, so it leaves out the energy to get away again afterwards. The binding energy is the free atom's and the empty sheet's, less that of the deepest minimum that counts, which needn't lie on the path. A height is over the sheet's middle plane, as that lies about the atom.", "empty_sheet": {"cell": "Si28O56", "lattice_constant_A": 5.261, "faces_are_alike": true, "widest_straight_channel_radius_to_the_nuclei_A": 2.61, "cell_moment_muB": 0, "gap_between_the_cells_levels_at_Γ_eV": {"r²SCAN+rVV10": 6.09, "HSE06+D3(BJ)": 7.34}}, "free_atom_moment_muB": {"r²SCAN+rVV10": 2.0, "HSE06+D3(BJ)": 2.0, "rev-vdW-DF2": 2.0, "RPBE+D3(0)": 2.0}, "outcome": "In r²SCAN+rVV10 the top lies 0.8 eV over the free atom, so a landed atom leaves the sheet more easily than it passes, unless leaving has as high a barrier, which wasn't calculated.", "energies": {"barrier_from_above_eV": {"r²SCAN+rVV10": 1.0, "HSE06+D3(BJ)": 1.14, "rev-vdW-DF2": 0.95, "RPBE+D3(0)": 1.47}, "binding_energy_eV": {"r²SCAN+rVV10": 0.17, "HSE06+D3(BJ)": 0.21, "rev-vdW-DF2": 0.17, "RPBE+D3(0)": 0.17}, "top_over_the_free_atom_eV": {"r²SCAN+rVV10": 0.83, "HSE06+D3(BJ)": 0.94, "rev-vdW-DF2": 0.78, "RPBE+D3(0)": 1.3}}, "agreement": {"barrier_from_above": "The 4 functionals span 0.52 eV (52% of r²SCAN+rVV10's value), and agree on the sign.", "binding_energy": "The 4 functionals span 0.040 eV (24% of r²SCAN+rVV10's value), and agree on the sign.", "top_over_the_free_atom": "The 4 functionals span 0.52 eV (63% of r²SCAN+rVV10's value), and agree on the sign."}, "the_guest's_vibrations_per_cm": {"about": "Harmonic, and negative where imaginary. The sheet is held still, so the top's lowest, which is taken as the one along the path, can be real. Those under about 100, or 200 for H, are within the noise.", "at_the_landing_from_above": [19, 26, 37], "at_the_top": [-44, 154, 155]}, "what_zero_point_energy_would_add_to_the_barrier_eV": 0.01, "rates": {"about": "Passages a second of an atom at the upper landing, by harmonic transition-state theory with no tunnelling: the prefactor times exp(−barrier/kT). The prefactor has only the guest's own vibrations and zero-point energy, with the sheet held still and soft or imaginary modes taken as at least 50 cm⁻¹, so it's rough, by a factor of ten or more. It leaves out getting away on the far side, and the atom's leaving, pairing or etching the sheet by easier ways.", "at_25_C": {"log10_of_the_prefactor_per_s": 11.2, "log10_of_the_rate_per_s": {"r²SCAN+rVV10": -5.7, "HSE06+D3(BJ)": -8.1, "rev-vdW-DF2": -4.9, "RPBE+D3(0)": -13.7}, "spread_in_decades": 8.8}, "at_400_C": {"log10_of_the_prefactor_per_s": 11.2, "log10_of_the_rate_per_s": {"r²SCAN+rVV10": 3.7, "HSE06+D3(BJ)": 2.7, "rev-vdW-DF2": 4.1, "RPBE+D3(0)": 0.2}, "spread_in_decades": 3.9}}, "landing_from_above": {"height_A": 4.63, "nearest_neighbours_A": {"O": [3.36, 3.37, 3.57], "Si": [4.0]}, "moment_in_the_guest's_paw_sphere_muB": 1.12, "guest_bader_charge_e": 0.01, "largest_move_of_a_sheet_atom_A": 0.02, "cell_moment_muB": {"r²SCAN+rVV10": 2.0, "HSE06+D3(BJ)": 2.0, "rev-vdW-DF2": 2.0, "RPBE+D3(0)": 2.0}, "gap_between_the_cells_levels_at_Γ_eV": {"r²SCAN+rVV10": 1.04, "HSE06+D3(BJ)": 1.9}}, "top_of_the_path": {"height_A": 1.87, "nearest_neighbours_A": {"O": [2.73, 2.74, 2.74, 2.74, 2.74, 2.75], "Si": [3.08, 3.08, 3.08, 3.08, 3.08, 3.09]}, "moment_in_the_guest's_paw_sphere_muB": 1.05, "guest_bader_charge_e": -0.09, "largest_move_of_a_sheet_atom_A": 0.12, "cell_moment_muB": {"r²SCAN+rVV10": 2.0, "HSE06+D3(BJ)": 2.0, "rev-vdW-DF2": 2.0, "RPBE+D3(0)": 2.0}, "gap_between_the_cells_levels_at_Γ_eV": {"r²SCAN+rVV10": 1.62, "HSE06+D3(BJ)": 2.46}, "energy_of_deforming_the_sheet_alone_eV": 0.2}, "held_in_the_widest_channel": {"about": "In r²SCAN+rVV10 on the quicker settings, with the atom held at the height at which that is narrowest, and all else roughly relaxed on a spring. It needn't be a minimum or a saddle.", "over_the_free_atom_eV": 0.82}, "path": {"about": "From above to below, in r²SCAN+rVV10 on the quicker settings. Energies count from the landing from above, and the images' include the smearing's entropy. Images are only roughly relaxed, on springs, and can lie a few per cent over a saddle. Of two humps in a hop that mirror each other only one was climbed.", "steps": [{"minimum_eV": 0.0, "height_A": 4.63, "nearest_neighbours_A": {"O": [3.36, 3.37, 3.57], "Si": [4.0]}}, {"hop": "climbed", "top_eV": 1.01, "images_height_A": [4.63, 4.19, 3.71, 3.17, 2.64, 1.87, 1.06, 0.53, -0.0, -0.53, -1.06, -1.59, -2.11, -2.64, -3.17, -3.71, -4.19, -4.63], "images_eV": [0.0, 0.04, 0.17, 0.43, 0.77, 1.01, 0.74, 0.3, 0.05, 0.3, 0.74, 0.98, 0.98, 0.77, 0.44, 0.17, 0.04, 0.0], "images_cell_moment_muB": [2.0, 2.0, 2.0, 2.0, 2.0, 2.0, 2.0, 2.0, 2.0, 2.0, 2.0, 2.0, 2.0, 2.0, 2.0, 2.0, 2.0, 2.0], "its_dips_relaxed": [{"minimum_eV": 0.05, "height_A": 0.0, "nearest_neighbours_A": {"O": [3.05, 3.05, 3.05, 3.05, 3.05, 3.05], "Si": [3.44, 3.44, 3.44, 3.45, 3.45, 3.45]}}]}, {"minimum_eV": 0.0, "height_A": -4.63, "nearest_neighbours_A": {"O": [3.36, 3.37, 3.57], "Si": [4.0]}}]}, "structures": {"about": "Cartesian positions in Å, from r²SCAN+rVV10, of the guest and then of 24 of the sheet's atoms about its way.", "cell": [[13.154, 4.557, 0.0], [-10.523, 9.113, 0.0], [0.0, 0.0, 18.0]], "empty": ["Si 0.00 3.04 1.61", "Si 0.00 3.04 -1.61", "Si 2.63 1.52 1.61", "O 2.63 1.52 0.00", "Si 2.63 1.52 -1.61", "O 1.33 2.30 2.15", "O 1.30 2.26 -2.15", "O 2.61 0.00 2.15", "O 2.65 0.00 -2.15", "O -1.30 2.26 2.15", "O -1.33 2.30 -2.15", "O -2.63 -1.52 0.00", "O -1.30 -2.26 2.15", "O -1.33 -2.30 -2.15", "Si -2.63 1.52 1.61", "O -2.63 1.52 0.00", "Si -2.63 1.52 -1.61", "O -2.65 0.00 2.15", "O -2.61 0.00 -2.15", "Si 2.63 -1.52 1.61", "O 2.63 -1.52 0.00", "Si 2.63 -1.52 -1.61", "O 1.33 -2.30 2.15", "O 1.30 -2.26 -2.15"], "landing_from_above": ["Se 0.33 0.27 4.63", "Si 0.00 3.04 1.61", "Si 0.00 3.04 -1.62", "Si 2.63 1.52 1.61", "O 2.63 1.52 0.00", "Si 2.63 1.52 -1.62", "O 1.33 2.30 2.14", "O 1.29 2.24 -2.15", "O 2.60 0.00 2.15", "O 2.67 0.00 -2.15", "O -1.30 2.26 2.15", "O -1.34 2.31 -2.15", "O -2.63 -1.52 0.00", "O -1.30 -2.26 2.15", "O -1.34 -2.31 -2.14", "Si -2.63 1.52 1.61", "O -2.63 1.52 0.00", "Si -2.63 1.52 -1.61", "O -2.67 0.00 2.15", "O -2.59 0.00 -2.14", "Si 2.63 -1.52 1.61", "O 2.63 -1.51 0.00", "Si 2.63 -1.52 -1.62", "O 1.33 -2.31 2.15", "O 1.29 -2.24 -2.15"], "top_of_the_path": ["Se 0.00 0.00 1.88", "Si -0.01 3.07 1.61", "Si 0.00 3.04 -1.61", "Si 2.65 1.55 1.61", "O 2.66 1.55 0.01", "Si 2.63 1.53 -1.61", "O 1.36 2.37 2.15", "O 1.30 2.26 -2.13", "O 2.73 0.01 2.15", "O 2.66 0.00 -2.13", "O -1.37 2.35 2.15", "O -1.33 2.30 -2.13", "O -2.66 -1.55 0.01", "O -1.35 -2.37 2.15", "O -1.33 -2.31 -2.13", "Si -2.66 1.52 1.61", "O -2.66 1.53 0.01", "Si -2.63 1.52 -1.61", "O -2.73 -0.01 2.15", "O -2.60 0.00 -2.13", "Si 2.66 -1.52 1.62", "O 2.66 -1.53 0.01", "Si 2.63 -1.52 -1.60", "O 1.37 -2.35 2.15", "O 1.30 -2.25 -2.13"]}, "run_times": ["r²SCAN+rVV10 relaxations of the perfect sheet's unit in VASP, at eight lattice constants (12 atoms): 2,775 s on 8 vCPUs (AMD EPYC).", "r²SCAN+rVV10 relaxation in VASP, with any trials of other spin states, 9 runs (84 to 85 atoms): 562 to 15,230 s each on 16 vCPUs (AMD EPYC).", "a search for resting places and paths, by the learned potential PET-MAD-S 1.6 (85 atoms): 1,310 s on 8 vCPUs (AMD EPYC).", "r²SCAN+rVV10 relaxation of one image across its path, in VASP, 18 runs (85 atoms): 770 to 1,863 s each on 16 vCPUs (AMD EPYC, Intel Xeon).", "r²SCAN+rVV10 search for a saddle in VASP, with the guest's vibrations and any trials of other spin states there (85 atoms): 4,926 s on 16 vCPUs (AMD EPYC).", "single points in VASP, with any trials of other spin states, by r²SCAN+rVV10, rev-vdW-DF2, RPBE+D3(0), 3 runs (84 to 85 atoms): 644 to 5,599 s each on 16 vCPUs (AMD EPYC).", "single points in VASP, with any trials of other spin states, by r²SCAN+rVV10, HSE06+D3(BJ), 3 runs (84 to 85 atoms): 429 to 2,335 s each on 32 vCPUs (AMD EPYC, Intel Xeon).", "single points in VASP, with any trials of other spin states, by r²SCAN+rVV10 (84 atoms): 321 s on 16 vCPUs (AMD EPYC).", "the guest's vibrations by finite differences, in r²SCAN+rVV10, in VASP (85 atoms): 1,316 s on 16 vCPUs (AMD EPYC).", "single points in VASP, with any trials of other spin states, by r²SCAN+rVV10, rev-vdW-DF2, RPBE+D3(0) (1 atoms): 545 s on 8 vCPUs (AMD EPYC).", "single points in VASP, with any trials of other spin states, by r²SCAN+rVV10, HSE06+D3(BJ) (1 atoms): 603 s on 8 vCPUs (AMD EPYC).", "single points in VASP, with any trials of other spin states, by r²SCAN+rVV10 (1 atoms): 141 s on 8 vCPUs (AMD EPYC)."]}